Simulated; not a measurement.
{"formula": "HgFePuO6", "space_group": "P-31c", "property": "magnetic ground state among collinear orders", "method": {"name": "r²SCAN+U (U = 2.5 eV on Fe and 1 eV on Pu)", "program": "dft", "known_error": "On oxides and halides with a U in our tests, it told rightly whether a magnet has a net moment or is an antiferromagnet in 158 of 184, missed measured ordered moments by 0.3 μB on average, and gave an order to 10 of 11 that really have none."}, "notes": ["The moments are spins alone, and a site's is that within a sphere whose radius is about 0.4 of its atom's shortest bond.", "The values with spin–orbit coupling rest on a further run, with no atom moved and the spins started along c. All the others leave it out. A small change in an actinide's spin doesn't show that the coupling matters little.", "The moments on plutonium are the spins alone, without the orbital moment, which opposes the spin and is usually as large or larger. The real moments on plutonium, and their order, may be quite different, or they may vanish.", "In our tests on oxides, the gap in r²SCAN with a U missed measured ones by 0.5 eV on average, and was about as often too wide as too narrow."], "caution": "Some of these results are doubtful; see the notes after them.", "values": {"magnetic_order": "ferromagnetic", "kind_of_order_is_decided_in_this_method": true, "net_moment_μB_per_formula_unit": 6.0, "magnetisation_T": 0.59, "site_moments_μB": {"Fe": 3.93, "Pu": 1.38}, "with_spin_orbit": {"sizes_of_spin_moments_μB": {"Fe": 3.93, "Pu": 1.24}, "net_spin_moment_μB_per_formula_unit": 5.94}, "without_it_on_the_same_k_points": {"sizes_of_spin_moments_μB": {"Fe": 3.93, "Pu": 1.38}, "net_spin_moment_μB_per_formula_unit": 6.0}, "list_of_orders": [{"order": "parallel spins", "energy_meV_per_magnetic_atom": 0}, {"order": "spins opposed in none of the Fe–Pu pairs at 3.08 Å and half at 4.85 Å", "energy_meV_per_magnetic_atom": 1.0}, {"order": "spins opposed in none of the Fe–Pu pairs at 3.08 Å and all at 4.85 Å", "energy_meV_per_magnetic_atom": 2.0}, {"order": "spins opposed in 1/3 of the Fe–Pu pairs at 3.08 Å and all at 4.85 Å", "energy_meV_per_magnetic_atom": 6.5}, {"order": "spins opposed in all of the Fe–Pu pairs at 3.08 Å and none at 4.85 Å", "energy_meV_per_magnetic_atom": 16.8}]}, "structure": {"cell": {"a": 5.331, "c": 9.709}, "sites": [["Hg", "2b", 0, 0, 0], ["Fe", "2c", "1/3", "2/3", 0.25], ["Pu", "2d", "2/3", "1/3", 0.25], ["O", "12i", 0.0025, 0.3629, 0.6399]], "relaxed_in": "r²SCAN+U (U = 2.5 eV on Fe and 1 eV on Pu)", "starting_structure": "a calculated one from the Alexandria database"}, "ground_state": {"method": "r²SCAN+U", "program": "dft", "energy_above_hull_meV_per_atom": 191}, "notes_on_the_results": {"notes": ["By their coarse meshes of k-points, the list's energies can be several meV off.", "This is the lowest state found from 15 collinear starts. The list's distances and energies, per Fe or Pu atom, are from rougher runs with fewer k-points, on the structure relaxed from parallel spins. With the full k-points, and relaxed only where that promised a gain, the best other state lies 1.0 meV per Fe or Pu atom higher. The list leaves out further states, from +6.9 up.", "The electrons with a U may settle in several states, and this is the lowest that a search found in this cell."]}}